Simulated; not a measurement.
{"material": "amorphous As₃₁Si₁₁Se₃₁S₂₇", "family": "infrared chalcogenide glasses", "design": {"base": "As", "second": "Si", "second_percent": 11, "third": "Se", "third_percent": 31, "fourth": "S", "fourth_percent": 27}, "nominal_atomic_percent": {"As": 31.0, "S": 27.0, "Se": 31.0, "Si": 11.0}, "method": "A learned potential (a NEP) cooled 6 melts of about 100 atoms (starting temperature 1200 K) at 0.7 K/ps, under 0.3 GPa, and another, PET-MAD, annealed them. r²SCAN+rVV10 then relaxed each glass's atoms and volume at 0 K. The melts were cooled under a load, which was chosen to bring six trial glasses near their measured densities. So fast a quench leaves more disorder than a real glass has, and the composition may really crystallise or unmix. VASP then calculated the cells in r²SCAN+rVV10 at one k-point, without spin. A cell counts as relaxed if no force is over 0.15 eV/Å. A learned potential proposes how the ions follow a strain or a field, and directions in which it slides are pinned. That can leave one cell's modulus a fifth too high. The moduli are Voigt's averages, an upper bound. Neighbours are counted within 0.4 Å of the sum of their covalent radii but not across four-membered rings, and their means are over the atoms. The mean bond length averages each kind of bond's median. The formation energy is from the elements' crystals and molecules, whose runs had their own cutoff and k-meshes, with no correction. The electrons' responses are plain r²SCAN's. The spectrum is of independent electrons on a finer mesh, with the empty bands raised by HSE06's shift. Tauc's line is fitted where α is 100,000 to 400,000 per cm. The index is at 1550 nm, from that spectrum alone. The index leaves out the defects' absorption, below the Tauc gap or under 0.25 eV in r²SCAN. A nearly gapless cell's index can be a fifth from the others'.", "check_against_measurements": {"summary": "Against measurements on chalcogenide films and glasses, this method's mean error, and its root-mean-square error in a change, were: density 3% low and 4% (32 cases, and 1 with no value); Young's modulus 14% low and 20% (32 cases); index 7% high and 11% (18 cases); dielectric constant κ 4% high and 24% (8 cases, and 2 with no value); Tauc gap 22% low and 29% (27 cases). Over amorphous materials of all sorts, they were 1% high and 2% for 50 bond lengths, and 1% high and 13% for 53 coordination numbers. Between like materials the Tauc gap did no better than predicting no change. There were too few cases to judge dielectric constant κ. No formation energy or thermal conductivity was compared.", "properties": {"density": {"bar": "met", "least_change_taken_as_resolved": "10%"}, "Young's modulus": {"bar": "missed, with an error in a change of 20%, against a bar of 13% and 44% for predicting no change", "least_change_taken_as_resolved": "22%"}, "refractive index": {"bar": "missed, with an error in a change of 11%, against a bar of 3.5% and 22% for predicting no change", "least_change_taken_as_resolved": "13%"}, "mean bond length": {"bar": "missed, with an error in a change of 2.7% among films, against a bar of 2% and 22% for predicting no change", "least_change_taken_as_resolved": "4%"}, "mean coordination number": {"bar": "missed, with an error in a change of 13% (15% among films), against a bar of 10% and 69% for predicting no change", "least_change_taken_as_resolved": "17%"}}, "failed": {"Tauc gap, between like materials": "an error in a change of 29%, against a bar of 9% and 24% for predicting no change"}}, "remarks": ["Tauc's line is fitted to the cells' mean r²SCAN spectrum of independent electrons, raised by that much, where α is 100,000 to 400,000 cm⁻¹."], "density_g_per_cm3": {"mean": 3.519, "standard_error": 0.026, "cells": 6}, "youngs_modulus_gpa": {"mean": 15.024, "standard_error": 1.1, "cells": 6}, "refractive_index": {"mean": 2.459, "standard_error": 0.029, "cells": 4}, "static_dielectric_constant": {"mean": 7.98, "standard_error": 0.483, "cells": 4}, "tauc_gap_ev": {"mean": 1.857, "standard_error": 0.095, "cells": 4}, "mean_coordination": {"mean": 2.533, "standard_error": 0.003, "cells": 6}, "mean_bond_length_angstrom": {"mean": 2.322, "standard_error": 0.001, "cells": 6}, "formation_energy_ev_per_atom": {"mean": -0.214, "standard_error": 0.003, "cells": 6}, "reuss_lower_bound_on_youngs_modulus_gpa": 12.14, "neighbours": {"As": {"As": {"number": 0.72, "median_distance_angstrom": 2.514}, "S": {"number": 0.833, "median_distance_angstrom": 2.286}, "Se": {"number": 1.457, "median_distance_angstrom": 2.425}}, "S": {"As": {"number": 0.957, "median_distance_angstrom": 2.286}, "Si": {"number": 1.043, "median_distance_angstrom": 2.137}}, "Se": {"As": {"number": 1.457, "median_distance_angstrom": 2.425}, "Se": {"number": 0.032, "median_distance_angstrom": 2.34}, "Si": {"number": 0.511, "median_distance_angstrom": 2.278}}, "Si": {"S": {"number": 2.561, "median_distance_angstrom": 2.137}, "Se": {"number": 1.439, "median_distance_angstrom": 2.278}}}, "spectrum": {"note": "Near and below the gap it includes the defect states that so fast a quench leaves.", "photon_energy_ev": [0.9, 1.4, 1.9, 2.4, 2.9, 3.4, 3.9, 4.4, 4.9], "epsilon_2": [0.0, 0.011, 0.176, 0.949, 3.102, 4.684, 6.14, 6.912, 7.26]}, "notes_on_the_results": {"remarks": ["HSE06's highest filled and lowest empty levels at Γ, which may be a defect's, lie 2.19, 1.84, 1.89, 1.37 eV apart in the cells. It puts the six levels on each side of the gap 0.55 eV further apart, on average, than r²SCAN does.", "The cells' own indices are 2.486, 2.418, 2.404, 2.526, and those cells' mean density is 3.497 g/cm³."]}, "run_times": ["melt and quench on a learned NEP in LAMMPS, and an anneal on PET-MAD-S 1.6, 6 runs (97 to 103 atoms): 1,059 to 1,401 s each on 4 vCPUs (AMD EPYC).", "r²SCAN+rVV10 relaxation in VASP, 6 runs (97 to 103 atoms): 317 to 2,532 s each on 16 vCPUs (AMD EPYC).", "r²SCAN response to a field in VASP, 4 runs (97 to 103 atoms): 1,048 to 2,555 s each on 16 vCPUs (AMD EPYC, Intel Xeon).", "r²SCAN+rVV10 force constants in VASP, 4 runs (97 to 103 atoms): 320 to 762 s each on 16 vCPUs (AMD EPYC, Intel Xeon).", "r²SCAN+rVV10 elastic constants in VASP, 6 runs (97 to 103 atoms): 603 to 1,136 s each on 16 vCPUs (AMD EPYC, Intel Xeon).", "HSE06 levels in VASP, 4 runs (97 to 103 atoms): 208 to 248 s each on 16 vCPUs (AMD EPYC, Intel Xeon).", "r²SCAN optical spectrum in VASP, 4 runs (97 to 103 atoms): 401 to 836 s each on 16 vCPUs (AMD EPYC, Intel Xeon)."]}